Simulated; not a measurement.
{"formula": "CsK2TaPo4", "space_group": "I-42m", "property": "relaxed structure and formation energy", "method": {"name": "r²SCAN+rVV10", "program": "our DFT code", "known_error": "On compounds with a large volume per atom in our tests, it missed measured formation enthalpies by 0.06 eV per atom and volumes by 1.7% on average."}, "notes": ["One compound that might be among its lowest competing phases, Ta₂₁Po₁₃ (structure by analogy, space group P6mm, with 136 atoms in its primitive cell), went uncalculated, so the energy above the hull may be too low.", "A learned potential took the relaxation's first steps, and DFT finished it. No distortion of lower symmetry was looked for, except any that an order of spins or orbitals brings, so the crystal may be unstable against one.", "The values with spin–orbit coupling rest on a further run, with no atom moved. All the others leave it out. In our tests on six compounds, our DFT code and VASP differed by 0.01 eV per atom on average in the coupling's effect on the formation energy.", "The hull is built from a list of measured and predicted phases of these elements, in the same method. Most of those were relaxed by a learned potential and then loosely by DFT, which in a few left the potential's cell as it was.", "In our tests the cohesive energies of 22 transition metals missed by 0.4 eV per atom on average, and a compound carries its elements' errors in proportion.", "Without spin–orbit coupling, which lowers free atoms of Tl, Pb, Bi and Po, the cohesive energy is too high.", "The density takes Po's mass number as 209.", "Our list of phases has no other structure of this formula, so none was compared.", "Nearly all the compounds of Po from which the hull is built are copies of like elements' compounds, so a missing competing phase is likelier than usual.", "Polonium has no stable isotope, so this crystal is radioactive.", "Its two gaps alone don't show whether spin–orbit coupling has inverted the bands.", "Without spin–orbit coupling, the gap in r²SCAN+rVV10 of a compound of Pb, Bi or Po can be far wider than the real one, as it is in PbTe and Bi₂Te₃.", "With spin–orbit coupling a gap in r²SCAN+rVV10 is usually too narrow, unless the bands are inverted, so it needn't be nearer the real one than the gap without."], "caution": "Some of these results are doubtful; see the notes after them.", "structure": {"cell": {"a": 8.61, "c": 9.277}, "sites": [["Cs", "2a", 0, 0, 0], ["K", "4c", 0, 0.5, 0], ["Ta", "2b", 0, 0, 0.5], ["Po", "8i", 0.1818, 0.1818, 0.3312]], "relaxed_in": "r²SCAN+rVV10", "before_relaxation": {"source": "a guess, made by putting other elements into another crystal's structure, with its cell estimated from like compounds, by learned potentials and a fit to DFT's volumes", "space_group": "I-42m", "cell": {"a": 8.636, "c": 9.292}, "sites": [["Cs", "2a", 0, 0, 0], ["K", "4c", 0, 0.5, 0], ["Ta", "2b", 0, 0, 0.5], ["Po", "8i", 0.1821, 0.1821, 0.3319]]}}, "values": {"formation_energy_eV_per_atom": -0.693, "energy_above_hull_meV_per_atom": 22, "cohesive_energy_eV_per_atom": 3.29, "band_gap_eV": 1.18, "gap_is_direct": true, "least_direct_gap_eV": 1.18, "density_g_per_cm3": 5.93, "volume_Å3_per_atom": 42.98, "magnetic_order": "none", "formation_energy_with_spin_orbit_eV_per_atom": -0.624, "band_gap_with_spin_orbit_eV": 0.79, "least_direct_gap_with_spin_orbit_eV": 0.79, "dimensions_of_bonding": 3, "is_polar": false, "nearest_neighbours_Å": {"Ta–Po": 2.71, "K–Po": 3.52, "Cs–Po": 3.79}, "neighbours": {"Cs": "8 Po (4 at 3.79 and 4 at 4.18 Å) and 4 K at 4.31 Å", "K": "4 Po at 3.52 Å, 2 Cs at 4.31 Å and 2 Ta at 4.31 Å", "Ta": "4 Po at 2.71 Å [tetrahedron]", "Po": "1 Ta at 2.71 Å, 2 K at 3.52 Å and 2 Cs at 3.79 and 4.18 Å"}, "lowest_mixture_of_other_formulas": [{"formula": "Cs2Po3", "space_group": "Pnma", "share_of_atoms": 0.312, "formation_energy_eV_per_atom": -0.822, "structure_is_by_analogy": true}, {"formula": "K2Po3", "space_group": "Pnma", "share_of_atoms": 0.312, "formation_energy_eV_per_atom": -0.755, "structure_is_by_analogy": true}, {"formula": "KPo", "space_group": "Pbam", "share_of_atoms": 0.25, "formation_energy_eV_per_atom": -0.887, "structure_is_by_analogy": true}, {"formula": "Ta", "space_group": "P-42_1m", "share_of_atoms": 0.125, "formation_energy_eV_per_atom": -0.005, "lies_below_the_elements_reference": true, "structure_is_from": "the Materials Project"}], "energy_above_that_mixture_meV_per_atom": 22}, "notes_on_the_results": {"notes": ["The formation energy is relative to bcc Cs, bcc K, bcc Ta and simple cubic Po.", "The relaxed crystal is itself among the listed phases, one built by analogy with a form of CsK₂TaTe₄.", "No moments survive from a start with parallel spins.", "The band gap is direct, at the zone-boundary point k = (0, 0, 1). Here k is in the reciprocal axes of the conventional cell."]}, "run_times": {"relaxation_and_ground_state": ["The learned potential PET-MAD, first guess at the structure, which DFT may not use (8 atoms): 14 s on 4 vCPUs (AMD EPYC).", "Our DFT code, r²SCAN+rVV10 single point, 2 runs (8 atoms, 3×3×3 k-mesh): 59 s and 2.4 min (spin-polarised) on 4 vCPUs (Intel Xeon).", "Our DFT code, r²SCAN+rVV10 relaxation (8 atoms, 3×3×3 k-mesh, 9 steps): 2.5 min on 4 vCPUs (Intel Xeon).", "Our DFT code, r²SCAN+rVV10 relaxation (8 atoms, 5×5×5 k-mesh, 3 steps): 34 s on 16 vCPUs (Intel Xeon).", "Our DFT code, r²SCAN+rVV10 single point with band energies, 2 runs (8 atoms, 3×3×3 k-mesh): 73 s (bands at 3 k-points) and 85 s (bands at 38 k-points) on 4 vCPUs (Intel Xeon).", "Our DFT code, r²SCAN+rVV10+SOC single point with band energies, 2 runs (8 atoms, 3×3×3 k-mesh): 60 s (bands at 8 k-points) and 3.4 min (with a search for the band edges over many further k-points) on 16 vCPUs (Intel Xeon).", "Together these used 1.9 vCPU-hours."]}}